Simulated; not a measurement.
{"material": "amorphous SiO₂/largely crystalline HfO₂ with an oxide layer of 75% W and 25% Rb", "family": "dipole layers between amorphous silica and largely crystalline hafnia", "design": {"dopant": "W", "codopant": "Rb", "share": 25}, "added_cations_1e14_per_cm2": {"Rb": 1.81, "W": 5.44}, "method": "Learned potentials made this structure. NEP89 quenched the two films, and PET-MAD relaxed them, and then, with every mass set to 25 u, melted the middle of the stack at 5000 K, held it at 3200 K for 4.5 ps, cooled it to 1400 K in 9 ps and then to 100 K, and relaxed it. r²SCAN at 500 eV (PAW, Γ point, dipole correction) then relaxed it for up to 12 steps, towards 0.12 eV/Å. Atoms tagged 0 stayed where the potentials put them, and those tagged 2 moved as one body. The undoped stacks' and crystalline oxides' values were calculated beforehand in the DFT code, with the same PAW files. A threshold shift is the vacuum step of a blank, which is the same stack with a layer of HfO₂, less this stack's.", "check_against_measurements": "This method missed its check: for six elements, differences between mean shifts were 0.32 V off, where 0.25 was allowed and predicting no change gives 0.44. That supports a large change's direction, and not its size. The other quantities are unchecked. No measured shift was compared for Rb. No measured shift was compared for W.", "limits": "There is no silicon channel, gate metal or fixed charge, and the layer was put at the interface by hand. The potentials have no explicit long-range electrostatics. PET-MAD's energies favour large dipoles more than r²SCAN's do, so it probably exaggerates differences between layers. The slab's free faces can set its gap. The melt's height is fixed by an assumed volume for each oxide, which the added thickness mostly repeats.", "note": "This is one small glass. Its step scatters from glass to glass by 0.6 to 1.2 V, depending on the layer, so only the mean of many is a prediction. A state's shares are as the DFT code divides it among the atoms, and another division would give other shares.", "zero_of_the_shifts": "The blank only adds HfO₂ to HfO₂, which should shift nothing, yet its vacuum step lies 0.26 ± 0.05 V from that of the stack with no layer, for an unknown cause. So the zero of these shifts is unsure by about that much, and those from the blank were mostly more negative than the measured ones.", "threshold_shift_of_all_cells_V": {"mean": -0.943, "standard_error": 0.091, "cells": 125, "mean_from_the_stack_with_no_layer": -0.665}, "r2SCAN": {"vacuum_step_hafnia_less_silica_eV": -1.208, "slab_gap_eV": 2.756, "highest_filled_state_shares": {"O": 0.95, "Si": 0.0, "Hf": 0.03, "W": 0.01, "Rb": 0.0}, "lowest_empty_state_shares": {"O": 0.36, "Si": 0.0, "Hf": 0.06, "W": 0.59, "Rb": 0.0}, "threshold_shift_V": -0.254, "largest_force_left_eV_per_angstrom": 0.221, "dopants": {"Rb": {"effective_coordination_number": 6.22, "oxygen_bond_angstrom": 3.058, "share_of_its_oxygens_on_Si": 0.2, "share_of_its_oxygens_on_Hf": 0.4}, "W": {"effective_coordination_number": 4.43, "oxygen_bond_angstrom": 1.828, "share_of_its_oxygens_on_Si": 0.14, "share_of_its_oxygens_on_Hf": 0.57}}, "Si_O_Si_bridges": 46, "oxygens_on_one_Si": 4, "O_O_bonds": 0}, "structure_from_the_learned_potentials": {"cell_angstrom": [10.5, 10.5, 31.0], "elements": "O Si O O O O O O O O O O O Si Si Si O O Si Si O O O O Si Si O Si Si O Si O Si O O O O Si O Si Si O O O Si O O O O O Si O O O O O O O Si O Si O Si O O Si Si Si Si O O O Hf O O Hf Hf O O O O O O O O O O O O Hf O O O Hf O Hf O O O O O O Hf O Hf O O Hf Hf Hf O O Hf O O O Hf Hf O O O O Hf O Hf Hf O Hf O Hf O Hf O O Hf Hf O O O Hf O O O Hf O O O O O O O W O O O O O W O O O Rb W Rb W O O W O W O", "tags": "011001110001000011001101111100011001001110000010100101100001111000110011111211222221112122211112112122211122112122221122112121221122211222111212111111111111111111111111111", "positions_angstrom": [[9.02, 7.674, 6.359], [9.84, 7.423, 11.548], [3.089, 7.077, 11.098], [6.569, 7.898, 8.969], [5.704, 0.952, 8.01], [3.241, 8.955, 12.834], [10.02, 5.81, 11.951], [2.37, 1.831, 10.005], [7.184, 9.766, 6.421], [5.627, 4.313, 5.793], [6.888, 3.154, 7.678], [1.021, 3.25, 11.97], [9.786, 10.264, 6.318], [10.114, 6.482, 6.697], [3.222, 9.884, 6.639], [6.782, 3.162, 6.049], [0.754, 8.266, 15.334], [1.933, 6.762, 13.49], [4.653, 4.762, 7.058], [9.652, 3.538, 6.333], [5.807, 6.142, 10.758], [0.537, 7.649, 10.496], [3.261, 10.345, 8.191], [5.792, 2.24, 10.06], [5.935, 5.845, 12.358], [1.834, 6.755, 10.146], [2.107, 9.804, 10.46], [0.464, 7.241, 14.117], [9.175, 4.836, 8.955], [6.327, 1.685, 5.559], [5.993, 0.391, 6.487], [7.011, 10.239, 10.408], [3.067, 10.13, 11.744], [0.166, 2.249, 6.192], [3.303, 5.57, 6.634], [8.605, 3.601, 13.161], [5.41, 5.811, 8.024], [2.508, 6.942, 7.051], [4.493, 10.499, 11.044], [5.038, 2.864, 12.804], [7.695, 8.896, 9.688], [2.224, 7.022, 8.644], [3.272, 8.268, 6.559], [9.987, 6.098, 8.289], [8.67, 9.215, 6.849], [1.891, 0.118, 6.018], [8.497, 8.041, 10.851], [4.352, 3.371, 7.895], [5.968, 1.563, 12.407], [10.084, 5.055, 5.887], [0.534, 0.724, 6.721], [9.666, 4.038, 10.258], [1.067, 7.062, 6.34], [2.344, 0.922, 12.461], [5.778, 4.261, 12.619], [8.748, 9.251, 8.471], [8.274, 3.358, 5.478], [9.363, 3.619, 7.917], [5.638, 2.512, 8.484], [3.686, 3.056, 11.92], [5.884, 0.83, 10.938], [4.68, 6.661, 13.1], [0.312, 4.538, 11.248], [4.597, 10.316, 5.919], [0.81, 0.624, 8.351], [6.348, 6.304, 9.224], [2.308, 2.311, 11.57], [3.241, 7.321, 12.685], [2.168, 0.381, 9.24], [7.698, 5.417, 9.219], [10.17, 8.128, 12.97], [1.52, 5.183, 10.381], [0.062, 7.713, 20.196], [8.869, 6.659, 19.925], [7.066, 8.979, 21.805], [1.999, 0.805, 25.09], [1.984, 10.354, 21.436], [1.904, 6.703, 20.024], [3.748, 7.204, 25.522], [3.748, 10.011, 25.462], [7.247, 10.012, 25.47], [7.25, 1.954, 25.52], [3.749, 4.761, 25.467], [6.993, 1.005, 21.427], [7.254, 3.708, 21.502], [5.245, 9.144, 19.772], [8.989, 4.808, 23.514], [2.398, 9.369, 19.77], [8.998, 7.529, 23.706], [8.998, 0.807, 25.092], [5.497, 10.056, 23.508], [5.172, 9.766, 16.928], [8.955, 1.77, 20.151], [5.387, 10.302, 21.398], [0.14, 6.246, 21.714], [1.999, 6.056, 25.094], [3.706, 1.105, 21.763], [3.754, 6.117, 21.621], [8.988, 10.056, 23.508], [4.832, 3.964, 17.013], [7.246, 4.763, 25.476], [5.498, 4.807, 23.513], [5.5, 0.806, 25.094], [3.586, 1.505, 17.071], [5.557, 5.139, 21.351], [3.738, 8.904, 21.881], [3.748, 1.952, 25.52], [0.249, 3.392, 23.994], [3.561, 10.176, 18.156], [1.889, 5.213, 21.442], [1.996, 4.803, 23.512], [0.174, 2.705, 17.961], [3.75, 8.641, 23.991], [1.999, 2.277, 23.702], [5.499, 7.528, 23.709], [1.996, 10.052, 23.507], [3.726, 7.646, 20.149], [8.962, 5.112, 21.342], [0.246, 10.011, 25.46], [0.25, 7.204, 25.52], [3.78, 3.591, 21.925], [0.323, 0.963, 21.439], [0.249, 8.64, 23.99], [9.948, 6.056, 14.578], [7.249, 3.397, 23.997], [8.898, 0.112, 21.388], [7.25, 7.205, 25.522], [3.749, 3.392, 23.994], [0.347, 3.666, 21.864], [6.996, 2.341, 19.776], [0.25, 1.952, 25.519], [8.997, 6.058, 25.097], [5.501, 2.279, 23.708], [7.673, 3.507, 18.25], [7.199, 7.789, 20.126], [5.5, 6.057, 25.098], [8.999, 2.28, 23.706], [0.248, 4.762, 25.465], [5.498, 6.56, 19.81], [0.332, 2.569, 20.043], [8.028, 9.99, 15.974], [1.999, 7.526, 23.704], [0.453, 7.91, 18.172], [7.248, 8.646, 23.994], [7.252, 8.322, 18.078], [9.707, 4.222, 19.72], [2.283, 3.771, 19.966], [9.0, 9.182, 20.066], [7.199, 6.258, 21.657], [0.454, 8.922, 21.816], [2.27, 6.367, 16.401], [6.947, 9.937, 17.321], [9.692, 5.586, 17.486], [4.549, 2.647, 14.348], [2.288, 1.381, 19.712], [7.391, 6.17, 13.029], [4.934, 1.247, 19.619], [9.338, 3.917, 17.526], [9.247, 3.655, 15.731], [7.323, 0.604, 18.626], [2.207, 9.789, 16.785], [10.492, 0.733, 15.171], [1.746, 7.923, 16.96], [5.306, 6.555, 16.5], [3.677, 2.51, 20.404], [7.017, 4.764, 15.242], [6.339, 1.636, 16.466], [4.829, 2.457, 16.191], [5.162, 3.626, 19.888], [8.414, 4.936, 14.22], [3.418, 8.018, 18.032]]}, "structure_after_r2SCAN": {"cell_angstrom": [10.5, 10.5, 31.0], "elements": "O Si O O O O O O O O O O O Si Si Si O O Si Si O O O O Si Si O Si Si O Si O Si O O O O Si O Si Si O O O Si O O O O O Si O O O O O O O Si O Si O Si O O Si Si Si Si O O O Hf O O Hf Hf O O O O O O O O O O O O Hf O O O Hf O Hf O O O O O O Hf O Hf O O Hf Hf Hf O O Hf O O O Hf Hf O O O O Hf O Hf Hf O Hf O Hf O Hf O O Hf Hf O O O Hf O O O Hf O O O O O O O W O O O O O W O O O Rb W Rb W O O W O W O", "tags": "011001110001000011001101111100011001001110000010100101100001111000110011111211222221112122211112112122211122112122221122112121221122211222111212111111111111111111111111111", "positions_angstrom": [[9.02, 7.674, 6.359], [9.88, 7.499, 11.516], [3.077, 7.116, 11.116], [6.569, 7.898, 8.969], [5.704, 0.952, 8.01], [3.275, 8.976, 12.849], [10.07, 5.892, 11.943], [2.399, 1.84, 10.002], [7.184, 9.766, 6.421], [5.627, 4.313, 5.793], [6.888, 3.154, 7.678], [1.072, 3.294, 11.97], [9.786, 10.264, 6.318], [10.114, 6.482, 6.697], [3.222, 9.884, 6.639], [6.782, 3.162, 6.049], [0.934, 8.536, 15.254], [1.91, 6.823, 13.5], [4.653, 4.762, 7.058], [9.652, 3.538, 6.333], [5.816, 6.226, 10.757], [0.54, 7.687, 10.423], [3.261, 10.345, 8.191], [5.791, 2.243, 10.056], [5.968, 5.89, 12.343], [1.843, 6.782, 10.147], [2.123, 9.825, 10.476], [0.493, 7.48, 14.092], [9.175, 4.836, 8.955], [6.327, 1.685, 5.559], [5.993, 0.391, 6.487], [7.017, 10.246, 10.397], [3.086, 10.151, 11.759], [0.166, 2.249, 6.192], [3.303, 5.57, 6.634], [8.887, 3.77, 13.242], [5.41, 5.811, 8.024], [2.508, 6.942, 7.051], [4.512, 10.52, 11.065], [5.148, 2.934, 12.762], [7.692, 8.898, 9.683], [2.224, 7.022, 8.644], [3.272, 8.268, 6.559], [9.987, 6.098, 8.289], [8.67, 9.215, 6.849], [1.891, 0.118, 6.018], [8.504, 8.061, 10.844], [4.352, 3.371, 7.895], [6.027, 1.591, 12.398], [10.084, 5.055, 5.887], [0.534, 0.724, 6.721], [9.677, 4.076, 10.279], [1.067, 7.062, 6.34], [2.371, 0.958, 12.464], [5.92, 4.284, 12.426], [8.748, 9.251, 8.471], [8.274, 3.358, 5.478], [9.363, 3.619, 7.917], [5.638, 2.512, 8.484], [3.737, 3.071, 11.956], [5.905, 0.838, 10.941], [4.674, 6.632, 13.09], [0.332, 4.587, 11.257], [4.597, 10.316, 5.919], [0.81, 0.624, 8.351], [6.348, 6.304, 9.224], [2.359, 2.342, 11.562], [3.247, 7.338, 12.706], [2.168, 0.381, 9.24], [7.698, 5.417, 9.219], [10.269, 8.306, 12.867], [1.537, 5.208, 10.376], [0.662, 8.535, 20.062], [9.47, 7.477, 19.744], [7.649, 9.88, 21.639], [2.596, 1.694, 24.953], [2.572, 11.193, 21.277], [2.514, 7.579, 19.954], [4.345, 8.092, 25.385], [4.345, 10.899, 25.325], [7.844, 10.901, 25.333], [7.847, 2.843, 25.384], [4.346, 5.65, 25.33], [7.532, 1.915, 21.361], [7.868, 4.594, 21.422], [5.825, 10.014, 19.553], [9.585, 5.697, 23.377], [3.097, 10.303, 19.564], [9.594, 8.418, 23.569], [9.594, 1.696, 24.955], [6.094, 10.945, 23.372], [5.906, 10.437, 16.714], [9.514, 2.684, 20.081], [5.956, 11.168, 21.225], [0.724, 7.086, 21.576], [2.596, 6.944, 24.958], [4.3, 1.982, 21.664], [4.378, 6.986, 21.495], [9.584, 10.945, 23.371], [5.044, 4.628, 16.975], [7.843, 5.652, 25.339], [6.094, 5.696, 23.376], [6.096, 1.695, 24.957], [4.152, 2.08, 16.937], [6.182, 6.031, 21.24], [4.342, 9.787, 21.726], [4.345, 2.84, 25.383], [0.846, 4.281, 23.857], [4.233, 10.696, 17.834], [2.514, 6.064, 21.304], [2.593, 5.692, 23.375], [0.707, 3.434, 17.859], [4.347, 9.53, 23.854], [2.596, 3.166, 23.566], [6.096, 8.417, 23.572], [2.593, 10.941, 23.37], [4.335, 8.485, 20.009], [9.557, 5.972, 21.207], [0.843, 10.9, 25.323], [0.846, 8.092, 25.383], [4.302, 4.477, 21.801], [0.858, 1.77, 21.347], [0.846, 9.529, 23.853], [9.836, 6.43, 14.549], [7.845, 4.286, 23.86], [9.42, 0.996, 21.257], [7.847, 8.094, 25.386], [4.346, 4.281, 23.857], [0.941, 4.522, 21.73], [7.531, 3.212, 19.697], [0.847, 2.841, 25.382], [9.594, 6.946, 24.96], [6.098, 3.168, 23.571], [8.21, 4.526, 18.292], [7.839, 8.647, 19.994], [6.096, 6.945, 24.961], [9.596, 3.169, 23.569], [0.844, 5.65, 25.328], [6.139, 7.435, 19.692], [0.922, 3.383, 19.98], [8.764, 10.979, 15.999], [2.595, 8.415, 23.568], [1.14, 8.651, 18.052], [7.845, 9.535, 23.857], [7.968, 9.169, 17.96], [10.369, 5.092, 19.556], [2.906, 4.683, 19.797], [9.64, 10.016, 19.991], [7.838, 7.152, 21.546], [1.15, 9.73, 21.665], [3.018, 7.086, 16.143], [7.616, 10.81, 17.272], [10.472, 6.291, 17.201], [4.818, 2.918, 14.345], [2.775, 2.296, 19.745], [7.384, 6.254, 13.079], [5.507, 2.143, 19.528], [9.92, 4.714, 17.566], [9.419, 4.241, 15.828], [7.92, 1.368, 18.702], [2.899, 10.245, 16.326], [11.054, 1.761, 15.077], [2.246, 8.544, 16.65], [5.944, 7.162, 16.539], [4.244, 3.369, 20.307], [6.958, 4.636, 15.112], [6.859, 2.398, 16.674], [5.363, 3.158, 16.141], [5.768, 4.518, 19.839], [8.468, 5.056, 14.287], [3.985, 8.66, 17.921]]}, "run_times": ["melt and quench of 2 cells with the learned potential PET-MAD, 64 runs (171 atoms): 2,789 to 5,677 s each on 4 vCPUs (AMD EPYC, Intel Xeon).", "r²SCAN relaxation, 128 runs (171 atoms): 146 to 1,477 s each on 16 vCPUs (AMD EPYC, Intel Xeon).", "HSE06 single point, 4 runs (171 atoms): 483 to 1,180 s each on 16 vCPUs (AMD EPYC, Intel Xeon)."]}